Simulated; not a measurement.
{"formula": "HfSe5", "space_group": "Cmcm", "property": "electric field gradients and quadrupole couplings", "method": {"name": "r²SCAN+rVV10", "program": "dft", "known_error": "These runs use's own PAW data, which differ from the ground state's."}, "notes": ["The gradients are for atoms at rest. Vzz is the tensor's principal value of largest size. A coupling is the size of eQVzz/h, for the isotope's tabulated quadrupole moment Q (Stone, IAEA, INDC(NDS)-0833, 2021). A site's number counts its element's sites in the structure's order.", "Spin–orbit coupling is left out, which can move the gradients at and beside Hf. In our tests it moved some heavy elements' by next to nothing, and Bi's in Bi₂Se₃ by over half.", "The remaining notes are on the crystal's structure and ground state.", "The ground state's two gaps alone don't show whether spin–orbit coupling has inverted the bands."], "caution": "Some of these results are doubtful; see the notes after them.", "structure": {"cell": {"a": 3.679, "b": 13.747, "c": 12.333}, "sites": [["Hf", "4c", 0, 0.178, 0.25], ["Se", "4c", 0, 0.8235, 0.25], ["Se", "8f", 0, 0.2829, 0.0606], ["Se", "8f", 0, 0.4382, 0.6536]], "relaxed_in": "r²SCAN+rVV10", "starting_structure": "a calculated one from the Open Quantum Materials Database"}, "values": {"sites": {"Hf": {"Vzz_1e21_V_per_m2": -3.49, "asymmetry": 0.47, "Vzz_axis": "along c", "isotope": "177Hf", "quadrupole_coupling_size_MHz": 285, "highest_NQR_line_MHz": 59.6}, "Se1": {"Vzz_1e21_V_per_m2": -15.3, "asymmetry": 0.95}, "Se2": {"Vzz_1e21_V_per_m2": -49.4, "asymmetry": 0.08}, "Se3": {"Vzz_1e21_V_per_m2": 52.4, "asymmetry": 0.07}}}, "ground_state": {"method": "r²SCAN+rVV10", "program": "dft", "energy_above_hull_meV_per_atom": 29, "magnetic_order": "none"}, "notes_on_the_results": {"notes": ["At Se1, Se2 and Se3, a coarser mesh of k-points may change the gradient by up to a quarter, or by 0.04 × 10²¹ V/m² where it is small.", "Where the asymmetry is near 1, Vzz's sign and axis say little.", "The remaining notes are on the crystal's structure and ground state.", "The ground state's bands, in r²SCAN+rVV10, touch or overlap only slightly, and that functional can close a real gap."]}, "run_times": {"this_property": ["r²SCAN+rVV10 single point with electric field gradients (12 atoms, 648 k-points): 2.0 min on 4 vCPUs (Intel Xeon).", "r²SCAN+rVV10 single point with electric field gradients on a coarser k-mesh as a check (12 atoms, 324 k-points): 53 s on 4 vCPUs (Intel Xeon).", "Together these used 12 vCPU-minutes."]}}